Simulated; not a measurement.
{"formula": "Sr2GaGeN", "space_group": "P2_1/m", "property": "spin–orbit splittings at the band edges", "method": {"name": "r²SCAN with spin–orbit coupling", "program": "dft", "known_error": "In our tests on 11 semiconductors with no atom heavier than tellurium, r²SCAN's split-off energies were typically 5% under the measured ones (in Carrier and Wei, arXiv:cond-mat/0403409), while its gaps are usually too narrow, and its spin splittings have had only one test against measurement (Sakano et al., arXiv:1205.3005)."}, "notes": ["The bands, and so the gap, were made self-consistent with spin–orbit coupling, with no atom moved.", "The crystal has an inversion, which with time reversal keeps every level twofold, so no band's spins are split.", "Coordinates of k are in the reciprocal axes of the conventional cell."], "caution": "The crystal's structure or ground state is in some doubt; see the notes after the results.", "values": {"r²SCAN_gap_without_the_coupling_eV": 0.22, "r²SCAN_gap_with_the_coupling_eV": 0.22, "valence_top_at": "Γ", "conduction_bottom_at": "near k = (0.5, 0.48, −0.5)", "valence_spin_splitting_meV": 0, "valence_spin_splitting_coefficient_α_eV_Å": 0, "conduction_spin_splitting_meV": 0, "conduction_spin_splitting_coefficient_α_eV_Å": 0}, "structure": {"cell": {"a": 6.914, "b": 4.065, "c": 8.769, "beta": 108.61}, "sites": [["Sr", "2e", 0.1871, 0.25, 0.3778], ["Sr", "2e", 0.2017, 0.25, 0.9662], ["Ga", "2e", 0.5351, 0.25, 0.7531], ["Ge", "2e", 0.6748, 0.25, 0.2986], ["N", "2e", 0.8223, 0.25, 0.8292]], "relaxed_in": "r²SCAN", "starting_structure": "a calculated one from the Materials Project"}, "ground_state": {"method": "r²SCAN", "program": "dft", "energy_above_hull_meV_per_atom": 0, "magnetic_order": "none"}, "notes_on_the_results": {"notes": ["Without the coupling, neither edge is a threefold level that lies clear of the other bands, so no split-off energy is given.", "The remaining notes are on the crystal's structure and ground state.", "In r²SCAN, a gap as narrow as this crystal's is often half the real one, or less."]}, "run_times": {"this_property": ["r²SCAN+SOC single point with band energies (10 atoms, 60 k-points, with a search for the band edges): 2.8 min on 16 vCPUs (AMD EPYC)."]}}